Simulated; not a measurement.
{"formula": "Pd3B", "space_group": "P6_322", "property": "plasma frequency and Fermi velocity", "method": {"name": "r²SCAN", "program": "The DFT code and BoltzTraP2 26.3.1", "known_error": "In our tests on 28 metals, its plasma frequencies missed the measured ones by 13% in the median and were mostly too high, most of all in the magnets Fe and FeSn, at 1.7 and 2.6 times the measured."}, "notes": ["BoltzTraP2 interpolated the bands from 980 irreducible k-points. The sums over the Fermi surface are at 300 K, without spin–orbit coupling. The plasma frequency is Drude's, unscreened. All electrons are taken to have one mean free path λ, which isn't calculated. Correlations that make electrons heavier are left out."], "structure": {"cell": {"a": 5.043, "c": 4.821}, "sites": [["Pd", "6g", 0.3221, 0, 0], ["B", "2c", "1/3", "2/3", 0.25]], "relaxed_in": "r²SCAN", "starting_structure": "a calculated one from the Alexandria database"}, "values": {"plasma_frequency_eV": 5.26, "rms_fermi_velocity_1e5_m_per_s": 6.47, "resistivity_times_mean_free_path_1e-16_ohm_m2": 11.9, "lowest_plasma_frequency_eV": 5.03, "highest_plasma_frequency_eV": 5.7, "resistivity_times_mean_free_path_along_best_axis_1e-16_ohm_m2": 10.2, "resistivity_times_mean_free_path_along_worst_axis_1e-16_ohm_m2": 12.9}, "ground_state": {"method": "r²SCAN", "program": "dft", "energy_above_hull_meV_per_atom": 14, "magnetic_order": "none"}, "notes_on_the_results": {"notes": ["The plasma frequency is 5.03 eV in the ab plane and 5.70 along c, with a root mean square of 5.26. On their own k-mesh, these sums have 0.34 states per eV and atom at the Fermi level.", "The resistivity times λ is 12.9 × 10⁻¹⁶ Ω m² in the ab plane and 10.2 along c, with a harmonic mean of 11.9.", "The remaining notes are on the crystal's structure and ground state.", "The crystal lies 14 meV per atom above another structure of this formula, a measured one (COD 1511295) in space group Pnma."]}, "run_times": {"this_property": ["r²SCAN single point with band energies, 2 runs (8 atoms, 8×8×8 k-mesh): 19 s (bands at 72 k-points) and 21 s (bands at 168 k-points) on 4 vCPUs (AMD EPYC).", "r²SCAN single point with band energies, 5 runs (8 atoms, 8×8×8 k-mesh): from 11 s (bands at 370 k-points) to 31 s (bands at 980 k-points) on 16 vCPUs (AMD EPYC), summing to 89 s.", "BoltzTraP2, band interpolation and Boltzmann transport, 4 runs (8 atoms, 5 bands): from 9 s (72 irreducible k-points) to 15 s (370 irreducible k-points) on 4 vCPUs (Intel Xeon), summing to 47 s.", "Together these used 30 vCPU-minutes."]}}